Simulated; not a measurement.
{"material": "amorphous Ti₄₄La₂₂Si₂₀Hf₁₄ oxide", "nominal_atomic_percent": {"Hf": 4.84, "La": 7.61, "O": 65.4, "Si": 6.92, "Ti": 15.22}, "how_its_cells_were_made": "The learned potential PET-MAD-S 1.6 cooled 6 melts of about 102 atoms (starting temperature 3000 to 3800 K) at 66 to 84 K/ps, with its pressure corrected to DFT's, to 45% of their starting temperature, and then to 300 K in a few ps. VASP, in r²SCAN+rVV10 without spin, then relaxed each glass's atoms and volume at 0 K. Springs kept the hot anions from pairing. So fast a quench leaves more disorder than a real glass has, and the composition may really crystallise or unmix.", "cell": "Number 3 of 6. One cell's values scatter about the glass's.", "atoms_in_the_cell": {"Hf": 5, "La": 8, "O": 66, "Si": 7, "Ti": 15}, "structure": {"method": "A learned potential's quench, last relaxed in r²SCAN+rVV10 by our DFT code.", "cubic_cell_side_angstrom": 10.902, "positions_angstrom": {"Hf": [[10.65, 8.31, 1.76], [9.97, 2.91, 0.69], [1.22, 6.14, 7.25], [3.58, 2.98, 7.53], [2.88, 10.0, 2.79]], "La": [[6.54, 3.85, 10.35], [8.54, 0.99, 8.49], [0.86, 1.48, 6.06], [2.39, 8.63, 10.3], [3.72, 5.95, 4.7], [2.02, 5.08, 0.53], [9.55, 6.77, 9.95], [4.89, 1.28, 4.96]], "O": [[3.31, 1.11, 2.48], [4.78, 1.18, 7.56], [1.51, 9.24, 1.55], [10.02, 2.56, 7.33], [8.83, 7.19, 1.65], [9.6, 5.55, 3.63], [6.61, 10.65, 9.07], [7.87, 7.76, 7.87], [3.87, 9.99, 6.29], [4.6, 7.62, 2.28], [3.94, 10.12, 0.86], [10.8, 7.95, 3.72], [7.5, 5.73, 9.36], [6.53, 5.0, 3.32], [9.48, 9.96, 2.46], [6.96, 10.77, 1.12], [8.17, 2.05, 0.04], [4.41, 5.03, 1.73], [1.96, 5.61, 2.96], [4.99, 1.3, 10.59], [1.43, 4.01, 7.84], [4.81, 9.93, 3.54], [8.4, 7.98, 5.29], [1.03, 2.99, 4.07], [6.55, 6.09, 0.97], [7.19, 5.43, 6.75], [2.96, 2.29, 5.81], [9.01, 1.89, 2.54], [7.48, 3.09, 8.38], [9.11, 9.82, 7.1], [4.06, 6.71, 10.76], [10.49, 4.46, 10.31], [2.16, 1.66, 8.31], [6.99, 8.53, 2.88], [1.28, 0.36, 3.61], [10.76, 7.62, 6.47], [5.26, 7.52, 4.75], [2.23, 6.32, 9.11], [1.96, 0.25, 10.42], [4.31, 4.18, 9.25], [0.11, 0.05, 8.41], [2.55, 2.73, 0.84], [7.33, 1.49, 6.23], [1.32, 9.91, 6.33], [6.8, 1.32, 3.57], [6.04, 2.93, 1.66], [9.37, 8.99, 0.16], [2.58, 8.7, 4.3], [3.37, 5.16, 6.98], [0.75, 5.52, 5.34], [4.33, 9.6, 9.18], [5.4, 6.84, 8.15], [6.48, 8.61, 0.07], [8.23, 3.53, 5.06], [10.87, 2.08, 9.86], [0.44, 8.27, 8.86], [0.41, 3.88, 1.89], [4.41, 3.47, 3.8], [2.62, 7.59, 6.63], [0.3, 1.37, 1.56], [9.8, 0.8, 4.79], [10.28, 5.55, 7.97], [8.55, 4.38, 1.23], [5.34, 3.39, 6.43], [6.54, 9.66, 6.51], [0.61, 6.98, 0.51]], "Si": [[5.38, 4.03, 2.69], [1.08, 1.01, 9.3], [5.5, 8.45, 3.47], [6.96, 6.41, 7.99], [7.9, 8.81, 6.6], [2.65, 9.02, 5.88], [5.02, 6.5, 1.15]], "Ti": [[5.17, 10.35, 7.69], [3.95, 5.85, 8.63], [10.87, 9.24, 7.45], [7.32, 1.52, 1.76], [1.67, 2.18, 2.5], [10.68, 3.82, 8.48], [8.22, 1.82, 4.7], [10.33, 0.46, 3.05], [8.02, 5.64, 2.34], [0.53, 4.77, 3.63], [7.11, 3.57, 6.63], [3.46, 1.08, 0.49], [9.93, 7.02, 4.9], [5.61, 10.18, 10.53], [7.8, 8.98, 1.25]]}}, "density": {"method": "The volume that VASP's r²SCAN+rVV10 gave after the learned potential's quench.", "known_error": "It was 4% from the measured density (root mean square) in 45 oxide glasses and dense films.", "g_per_cm3": 5.09}, "thermal_conductivity": {"method": "Calculated by the harmonic theory of Allen and Feldman, in r²SCAN+rVV10 without spin, by our plane-wave PAW DFT code. That relaxed the cell's atoms again at its volume, to 0.003 eV/Å, and found its force constants by perturbation theory, at 500 eV and Γ. They were interpolated to 4×4×4 wavevectors, with the long-ranged forces of the Born charges. A mode's diffusivity sums its couplings to the others by the heat flux, and we gave that sum's delta function a Gaussian's standard deviation of 1.2 meV, which is four spacings of the lower half of the modes. The modes have Bose–Einstein statistics, and the structure is frozen at every temperature. Anharmonicity, the long free paths of sound waves, any electrons' heat and a film's interfaces are left out.", "known_error": "It usually reads low, and it failed its check on films. For about 55 bulk oxide glasses at room temperature, it gave a median 0.8 of the measured value, and 0.65 to 1.1 for eight in ten. About a quarter of those were measured as diffusivities, which we multiplied by our own heat capacities. For 19 oxide and nitride films the median was 0.8 too, but that range was 0.5 to 1.6, and it predicted the changes between one laboratory's films no better than assuming none. In–Zn and In–Ga–Zn oxides read 0.45 to 0.75, and no oxide of Hf or Zr could be checked. Other temperatures are nearly unchecked, and the cold values can be much lower still, as Si₃N₄'s was at 100 K.", "at_300_k_w_per_m_k": 0.805, "along_x_y_and_z_at_300_k_w_per_m_k": [0.838, 0.794, 0.782], "by_temperature_w_per_m_k": {"100 K": 0.39, "150 K": 0.547, "200 K": 0.662, "250 K": 0.745, "300 K": 0.805, "400 K": 0.883, "500 K": 0.928, "600 K": 0.956}}, "dielectric_response": {"method": "Perturbation theory in r²SCAN+rVV10 by our DFT code, on a shifted 2×2×2 mesh, with the ions' part from the harmonic modes at Γ. One soft mode can dominate that part in a cell.", "known_error": "These weren't themselves checked against measurements. In 356 oxide cells both constants were a median 2% above those of a method in VASP, whose static constant erred by about 25% against measured oxides. That one was 1.6 to 1.8 times too high for five of nine films with much La or Zr, and only 0.4 to 0.6 of the four highest measured constants, those of Nb₂O₅, SrTa₂O₆, LaLuO₃ and a bismuth borate.", "electronic_dielectric_constant": 4.14, "static_dielectric_constant": 21.2, "mean_born_charges_e": {"Hf": 5.11, "La": 4.32, "O": -2.3, "Si": 3.66, "Ti": 4.39}}, "run_times": ["r²SCAN+rVV10 relaxation, perturbation theory with a field and Allen–Feldman sums in our DFT code (101 atoms): 653 s on 16 vCPUs (AMD EPYC)."]}